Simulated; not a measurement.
{"formula": "V3AlH3", "space_group": "Pm-3n", "property": "Bader charges", "method": {"name": "r²SCAN, with Bader's analysis of the density", "program": "our DFT code", "known_error": "In our tests on over 100 crystals, our DFT code's and VASP's mean charges of an element differed by 0.01 e in the median, and by about 0.3 e at most, in perchlorates, where our DFT code's match a calculation with all the electrons."}, "notes": ["A Bader charge is not an oxidation state: in a salt it's usually smaller, and in an alloy it also counts how the atoms share the space.", "Our own script averages the atoms' charges, and gives any maximum of the density on a bond between two like atoms of a non-metal or metalloid to those atoms.", "Electrons between the atoms, as in an electride, count as an atom's unless the density has a maximum there."], "structure": {"cell": {"a": 4.988}, "sites": [["V", "6c", 0.25, 0, 0.5], ["Al", "2a", 0, 0, 0], ["H", "6d", 0.25, 0.5, 0]], "relaxed_in": "r²SCAN", "starting_structure": "a calculated one from the Alexandria database"}, "values": {"mean_charges_e": {"V": 0.74, "Al": 0.08, "H": -0.77}, "mean_basin_volumes_Å3": {"V": 11.2, "Al": 14.3, "H": 4.7}}, "ground_state": {"method": "r²SCAN", "program": "our DFT code", "energy_above_hull_meV_per_atom": 3, "magnetic_order": "none"}, "run_times": {"this_property": ["Our DFT code, r²SCAN single point with Bader charges (14 atoms, 686 k-points): 25 s on 4 vCPUs (Intel Xeon)."]}}